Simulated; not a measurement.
{"formula": "Fe3Co", "space_group": "Cmcm", "property": "plasma frequency and Fermi velocity", "method": {"name": "r²SCAN", "program": "The DFT code and BoltzTraP2 26.3.1", "known_error": "In our tests on 28 metals, its plasma frequencies missed the measured ones by 13% in the median and were mostly too high, most of all in the magnets Fe and FeSn, at 1.7 and 2.6 times the measured."}, "notes": ["BoltzTraP2 interpolated the bands from 6540 irreducible k-points. The sums over the Fermi surface are at 300 K, without spin–orbit coupling. The plasma frequency is Drude's, unscreened. All electrons are taken to have one mean free path λ, which isn't calculated. Correlations that make electrons heavier are left out.", "These are the figures of the magnetic order that is given, and can change much with that order.", "The remaining notes are on the crystal's structure and ground state.", "r²SCAN puts the magnetic metals Cr, Fe and Co too low in energy beside many of their compounds, so one that has been made can seem unstable, most of all where that element is among its competing phases.", "r²SCAN can give a metal moments that are too large, or that the real one lacks, and can choose the wrong order."], "structure": {"cell": {"a": 5.696, "b": 8.019, "c": 4.012}, "sites": [["Fe", "4c", 0, 0.1221, 0.25], ["Fe", "8g", 0.2477, 0.3746, 0.25], ["Co", "4c", 0, 0.6261, 0.25]], "relaxed_in": "r²SCAN", "starting_structure": "a calculated one from the Alexandria database"}, "values": {"plasma_frequency_eV": 6.07, "rms_fermi_velocity_1e5_m_per_s": 7.45, "resistivity_times_mean_free_path_1e-16_ohm_m2": 11.6, "lowest_plasma_frequency_eV": 5.84, "highest_plasma_frequency_eV": 6.29, "resistivity_times_mean_free_path_along_best_axis_1e-16_ohm_m2": 10.5, "resistivity_times_mean_free_path_along_worst_axis_1e-16_ohm_m2": 12.8, "spin_polarisation_of_current_percent": 73}, "ground_state": {"method": "r²SCAN", "program": "dft", "energy_above_hull_meV_per_atom": 6, "magnetic_order": "ferromagnetic"}, "notes_on_the_results": {"notes": ["The plasma frequency is 6.29 eV along c, 6.08 along a and 5.84 along b, with a root mean square of 6.07.", "The resistivity times λ is 10.5 × 10⁻¹⁶ Ω m² along c, 11.8 along a and 12.8 along b, with a harmonic mean of 11.6.", "The mean plasma frequency is 5.65 eV for the majority spin and 2.21 eV for the minority spin, which add in squares. In these sums the two spins have 0.13 and 0.16 states per eV and atom, with root-mean-square velocities of 10.5 and 3.62 × 10⁵ m/s. With one relaxation time, the current's spin polarisation is 73%, in favour of the majority spin."]}, "run_times": {"this_property": ["r²SCAN single point with band energies, 30 runs (8 atoms, 864 k-points, spin-polarised): from 14 s (bands at 314 k-points) to 51 s (bands at 436 k-points) on 16 vCPUs, summing to 12 min.", "BoltzTraP2, band interpolation and Boltzmann transport, 4 runs (8 atoms): from 28 s (16 bands, 943 irreducible k-points) to 56 s (16 bands, 2,389 irreducible k-points) on 4 vCPUs (Intel Xeon), summing to 2.5 min.", "BoltzTraP2, band interpolation and Boltzmann transport (8 atoms, 16 bands, 6,540 irreducible k-points): 3.1 min on 32 vCPUs (AMD EPYC).", "Together these used 5.0 vCPU-hours."]}}